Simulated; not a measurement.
{"formula": "RbV5Se8", "space_group": "C2/m", "property": "orbital make-up of the electronic states", "method": {"name": "r²SCAN, with Löwdin's projections of the states", "program": "our DFT code", "known_error": "In our tests on 61 crystals, our DFT code and VASP agreed within 0.05 eV on a centre and 1 point on a share nine times in ten, but another choice of orbitals often changes a share by 10 to 60% of itself, and typically moves a centre by 0.1 eV, or by 0.3 for an early metal's d and 0.7 for a metal's p."}, "notes": ["Our DFT code projects the states on free atoms' orbitals, made orthogonal by Löwdin's method, and our own script averages over energy, so counts and shares are approximate.", "A shell's centre is the mean energy of the middle 80% of its filled states, over all its element's atoms, and its marks are the means around their 10% and 90% points. Its count includes its share of the bonds, so a formally empty shell has one too.", "Energies are from the Fermi level, and states are counted down to −17 eV. A shell may have gaps between its marks, so its centre is a mean and needn't be a level. Weight in a distant band can pull a mark far out, and the centre too.", "Densities of states are of both spins, and are converged to about 5%, except beside narrow peaks and in dips. Those at the Fermi level are averaged over about 0.1 eV, so beside a steep edge they take in its tail.", "The empty d shell of Rb isn't projected on, though those of Ca, Sr and Ba are. So the other atoms' figures take in part of that weight, and can read up to about a fifth higher than they would beside one of those three.", "The rest of the states lies in shells that aren't named, such as most elements' outer s, or in no orbital, as between the atoms. Most metals' empty p shells aren't projected on, so their neighbours' counts and shares take in part of that weight.", "These states are calculated without spin–orbit coupling, which would split Rb 4p and Se 4p.", "The remaining notes are on the crystal's structure and ground state.", "r²SCAN can give a metal moments that are too large, or that the real one lacks, and can choose the wrong order.", "r²SCAN's large moments on V made several metals' volumes over 5% too large in our tests."], "caution": "The crystal's structure or ground state is in some doubt; see the notes after the results.", "structure": {"cell": {"a": 18.589, "b": 3.678, "c": 9.174, "beta": 103.58}, "sites": [["Rb", "2a", 0, 0, 0], ["V", "2d", 0, 0.5, 0.5], ["V", "4i", 0.1517, 0, 0.493], ["V", "4i", 0.206, 0, 0.8373], ["Se", "4i", 0.071, 0, 0.6689], ["Se", "4i", 0.261, 0, 0.3477], ["Se", "4i", 0.3338, 0, 0.0087], ["Se", "4i", 0.4114, 0, 0.6731]], "relaxed_in": "r²SCAN", "starting_structure": "a calculated one from the Materials Project"}, "values": {"filled_shells": {"Rb 4p": {"electrons_per_atom": 6.0, "centre_eV": -11.77, "lower_mark_eV": -12.2, "upper_mark_eV": -11.6}, "V 3d": {"electrons_per_atom": 3.7, "centre_eV": -2.07, "lower_mark_eV": -4.9, "upper_mark_eV": -0.5}, "Se 4p": {"electrons_per_atom": 4.7, "centre_eV": -3.37, "lower_mark_eV": -5.2, "upper_mark_eV": -1.6}}, "states_at_the_fermi_level_per_eV_per_atom": 0.19, "mean_states_per_eV_per_atom_in_ranges_from_the_fermi_level": {"−1.5 to 0 eV": 0.55, "−0.3 to 0 eV": 0.22, "0 to 0.3 eV": 0.68, "0 to 1.5 eV": 0.48}, "shares_at_the_fermi_level_percent": {"V 3d": 73, "Se 4p": 24, "the rest": 3}, "states_at_the_fermi_level_per_eV_per_atom_of_its_element": {"V 3d": 0.39, "Se 4p": 0.081}}, "ground_state": {"method": "r²SCAN", "program": "our DFT code", "energy_above_hull_meV_per_atom": 0, "magnetic_order": "ferromagnetic"}, "notes_on_the_results": {"notes": ["Within 1.5 eV of the Fermi level the density of states, per eV and atom and averaged over about 0.1 eV, is highest (0.88) at −0.95 eV. It stays above half of that from −1.33 to −0.33 eV. Within 1.5 eV of the Fermi level it is lowest (0.16) at +0.80 eV.", "The remaining notes are on the crystal's structure and ground state.", "The ground state's bands, in r²SCAN, touch or overlap only slightly, and that functional can close a real gap."]}, "run_times": {"this_property": ["Our DFT code, r²SCAN single point with density of states (14 atoms, 400 k-points, 2,592-point k-mesh for the density of states, spin-polarised): 6.4 min on 16 vCPUs (AMD EPYC)."]}}